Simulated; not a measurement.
{"material": "amorphous Sb₄₇Ge₁₈S₃₅", "family": "selector and phase-change alloys", "design": {"base": "Sb", "second": "S", "second_percent": 35, "third": "Ge", "third_percent": 18, "fourth": null, "fourth_percent": 0}, "nominal_atomic_percent": {"Ge": 18.0, "S": 35.0, "Sb": 47.0}, "method": "One cell of this glass, which learned potentials quenched from the melt and DFT then relaxed. One cell's values scatter about the glass's. The melts were cooled under a load, which was chosen to bring six trial glasses near their measured densities. So fast a quench leaves more disorder than a real glass has, and the composition may really crystallise or unmix. VASP then calculated the cells in r²SCAN+rVV10 at one k-point, without spin. A cell counts as relaxed if no force is over 0.15 eV/Å. A learned potential proposes how the ions follow a strain or a field, and directions in which it slides are pinned. That can leave one cell's modulus a fifth too high. The moduli are Voigt's averages, an upper bound. Neighbours are counted within 0.4 Å of the sum of their covalent radii but not across four-membered rings, and their means are over the atoms. The mean bond length averages each kind of bond's median. The formation energy is from the elements' crystals and molecules, whose runs had their own cutoff and k-meshes, with no correction. The electrons' responses are plain r²SCAN's. The spectrum is of independent electrons on a finer mesh, with the empty bands raised by HSE06's shift. Tauc's line is fitted where α is 100,000 to 400,000 per cm. The index is at 1550 nm, from that spectrum alone. The index leaves out the defects' absorption, below the Tauc gap or under 0.25 eV in r²SCAN. A nearly gapless cell's index can be a fifth from the others'.", "check_against_measurements": {"summary": "Against measurements on chalcogenide films and glasses, this method's mean error, and its root-mean-square error in a change, were: density 3% low and 4% (32 cases, and 1 with no value); Young's modulus 14% low and 20% (32 cases); index 7% high and 11% (18 cases); dielectric constant κ 4% high and 24% (8 cases, and 2 with no value); Tauc gap 22% low and 29% (27 cases). Over amorphous materials of all sorts, they were 1% high and 2% for 50 bond lengths, and 1% high and 13% for 53 coordination numbers. Between like materials the Tauc gap did no better than predicting no change. There were too few cases to judge dielectric constant κ. No formation energy or thermal conductivity was compared.", "properties": {"density": {"bar": "met", "least_change_taken_as_resolved": "10%"}, "Young's modulus": {"bar": "missed, with an error in a change of 20%, against a bar of 13% and 44% for predicting no change", "least_change_taken_as_resolved": "22%"}, "refractive index": {"bar": "missed, with an error in a change of 11%, against a bar of 3.5% and 22% for predicting no change", "least_change_taken_as_resolved": "13%"}, "mean bond length": {"bar": "missed, with an error in a change of 2.7% among films, against a bar of 2% and 22% for predicting no change", "least_change_taken_as_resolved": "4%"}, "mean coordination number": {"bar": "missed, with an error in a change of 13% (15% among films), against a bar of 10% and 69% for predicting no change", "least_change_taken_as_resolved": "17%"}}, "failed": {"Tauc gap, between like materials": "an error in a change of 29%, against a bar of 9% and 24% for predicting no change"}}, "atoms_in_the_cell": {"Ge": 18, "S": 34, "Sb": 46}, "density_g_per_cm3": 4.822, "youngs_modulus_gpa": 31.412, "mean_coordination": 2.878, "mean_bond_length_angstrom": 2.596, "formation_energy_ev_per_atom": -0.068, "bulk_modulus_gpa": 21.912, "shear_modulus_gpa": 12.455, "failures": [], "structure_from_the_learned_potential": {"cubic_cell_side_angstrom": 13.999, "positions_angstrom": {"Ge": [[10.096, 8.469, 8.644], [5.834, 8.555, 6.839], [8.194, 0.169, 9.566], [3.575, 11.573, 0.644], [9.488, 6.079, 10.594], [6.639, 5.134, 2.322], [6.066, 1.257, 10.099], [4.7, 1.784, 4.195], [13.351, 3.676, 2.351], [2.183, 3.403, 10.437], [2.949, 1.006, 0.983], [2.559, 11.08, 11.33], [13.61, 9.422, 9.932], [2.577, 8.058, 8.254], [10.042, 13.121, 12.07], [10.339, 11.017, 2.83], [7.635, 2.821, 2.373], [6.136, 7.379, 13.818]], "S": [[3.768, 2.681, 2.453], [2.54, 1.223, 10.795], [0.088, 3.675, 11.164], [3.359, 4.815, 11.696], [0.351, 13.884, 6.684], [0.231, 4.823, 4.057], [1.048, 3.471, 0.862], [7.602, 9.899, 7.183], [1.276, 13.952, 2.457], [5.786, 3.267, 9.124], [9.412, 4.219, 9.386], [1.73, 6.996, 6.446], [4.335, 9.788, 5.678], [8.119, 7.608, 9.794], [9.364, 12.607, 4.068], [2.178, 4.25, 8.39], [9.095, 5.422, 12.65], [8.822, 10.296, 1.367], [3.83, 13.993, 5.25], [0.89, 11.326, 9.783], [10.873, 9.52, 4.401], [12.116, 12.252, 12.163], [4.679, 13.483, 1.425], [9.923, 6.904, 6.739], [12.204, 11.848, 2.007], [12.951, 9.117, 7.747], [4.558, 3.346, 5.824], [5.689, 5.199, 0.279], [11.419, 7.071, 10.168], [6.585, 7.111, 5.22], [11.683, 2.887, 13.502], [5.533, 10.624, 13.674], [2.364, 12.617, 12.887], [6.888, 1.32, 3.933]], "Sb": [[13.502, 6.497, 13.175], [3.947, 0.094, 9.058], [5.571, 1.862, 12.684], [7.477, 9.111, 3.232], [11.096, 12.349, 8.082], [0.019, 2.099, 13.092], [8.916, 6.633, 2.416], [11.761, 0.07, 0.891], [12.027, 1.537, 3.365], [5.52, 8.423, 11.232], [12.037, 5.734, 5.33], [8.873, 7.672, 13.737], [8.814, 13.764, 7.049], [4.815, 11.372, 9.973], [11.626, 4.979, 0.843], [4.707, 6.307, 3.792], [1.934, 7.349, 0.612], [6.191, 12.498, 12.273], [1.085, 7.227, 10.312], [10.125, 1.467, 10.87], [13.566, 6.692, 7.584], [8.349, 5.092, 7.345], [6.476, 12.036, 6.616], [2.784, 12.426, 3.51], [4.925, 8.59, 1.961], [12.231, 3.06, 7.446], [0.744, 9.92, 1.089], [4.909, 6.924, 8.746], [0.222, 2.107, 5.505], [12.529, 12.678, 5.571], [8.931, 13.548, 0.482], [9.963, 3.591, 3.481], [11.479, 9.952, 11.493], [9.628, 2.699, 6.194], [0.948, 8.565, 3.672], [12.18, 8.823, 0.098], [2.807, 8.558, 12.128], [2.753, 2.245, 7.06], [2.722, 10.649, 7.515], [5.804, 4.407, 11.324], [6.982, 12.037, 3.775], [12.206, 7.764, 3.278], [12.369, 0.702, 9.212], [8.393, 11.664, 10.593], [0.832, 10.947, 5.265], [8.248, 2.23, 13.788]]}}, "structure_relaxed_by_dft": {"cubic_cell_side_angstrom": 14.018, "positions_angstrom": {"Ge": [[10.104, 8.452, 8.638], [5.802, 8.563, 6.84], [8.212, 0.192, 9.565], [3.602, 11.594, 0.579], [9.437, 6.062, 10.617], [6.699, 5.092, 2.346], [6.013, 1.217, 10.065], [4.717, 1.922, 4.197], [13.414, 3.675, 2.359], [2.126, 3.334, 10.462], [2.989, 1.1, 0.951], [2.517, 11.145, 11.293], [13.586, 9.456, 9.912], [2.517, 8.089, 8.216], [10.094, 13.173, 12.102], [10.323, 10.981, 2.868], [7.716, 2.772, 2.425], [6.03, 7.387, 13.851]], "S": [[3.824, 2.799, 2.421], [2.228, 1.091, 10.441], [0.019, 3.636, 11.185], [3.282, 4.531, 11.939], [0.43, 13.946, 6.75], [0.358, 4.951, 3.945], [1.069, 3.39, 0.853], [7.559, 9.935, 7.228], [1.394, 13.96, 2.394], [5.667, 3.268, 9.171], [9.31, 4.182, 9.437], [1.675, 6.993, 6.414], [4.274, 9.643, 5.597], [8.052, 7.529, 9.735], [9.322, 12.517, 4.176], [2.187, 4.39, 8.503], [8.993, 5.453, 12.692], [8.797, 10.292, 1.397], [3.836, 0.156, 5.241], [0.847, 11.367, 9.725], [10.871, 9.483, 4.454], [12.173, 12.26, 12.218], [4.751, 13.527, 1.463], [10.045, 6.858, 6.785], [12.196, 11.824, 2.062], [12.88, 9.13, 7.747], [4.58, 3.558, 5.758], [5.654, 5.188, 0.334], [11.383, 7.042, 10.238], [6.654, 7.13, 5.248], [11.673, 2.838, 13.612], [5.544, 10.596, 13.665], [2.475, 12.715, 12.847], [6.879, 1.331, 3.984]], "Sb": [[13.437, 6.466, 13.109], [3.894, 14.01, 8.935], [5.671, 1.816, 12.693], [7.459, 9.054, 3.243], [11.193, 12.369, 8.127], [13.99, 2.052, 13.106], [8.967, 6.655, 2.388], [11.8, 0.063, 0.978], [12.084, 1.535, 3.445], [5.478, 8.455, 11.242], [12.209, 5.682, 5.196], [8.756, 7.714, 13.727], [8.875, 13.763, 7.046], [4.824, 11.396, 9.968], [11.677, 4.997, 0.846], [4.765, 6.25, 3.848], [1.841, 7.255, 0.524], [6.224, 12.485, 12.257], [1.051, 7.248, 10.302], [10.154, 1.518, 10.864], [13.524, 6.664, 7.551], [8.358, 5.151, 7.36], [6.47, 12.102, 6.77], [3.072, 12.563, 3.402], [4.885, 8.541, 2.013], [12.369, 3.145, 7.615], [0.677, 9.896, 0.927], [4.835, 6.947, 8.728], [0.359, 2.162, 5.648], [12.601, 12.713, 5.638], [8.978, 13.599, 0.516], [10.023, 3.551, 3.616], [11.487, 9.989, 11.508], [9.749, 2.761, 6.353], [1.011, 8.673, 3.567], [12.12, 8.796, 0.042], [2.758, 8.572, 12.125], [2.896, 2.426, 7.171], [2.732, 10.651, 7.411], [5.742, 4.404, 11.391], [6.94, 11.97, 3.891], [12.27, 7.82, 3.284], [12.439, 0.732, 9.275], [8.456, 11.673, 10.615], [0.931, 11.071, 5.145], [8.333, 2.255, 13.809]]}}, "run_times": ["melt and quench on a learned NEP in LAMMPS, and an anneal on PET-MAD-S 1.6, 6 runs (98 to 102 atoms): 824 to 1,290 s each on 4 vCPUs (AMD EPYC, Intel Xeon).", "r²SCAN+rVV10 relaxation in VASP, 6 runs (98 to 102 atoms): 638 to 1,960 s each on 16 vCPUs (AMD EPYC).", "r²SCAN response to a field in VASP, with no result, 2 runs: 193 to 10,078 s each on 16 vCPUs (AMD EPYC).", "r²SCAN+rVV10 elastic constants in VASP, 6 runs (98 to 102 atoms): 623 to 1,404 s each on 16 vCPUs (AMD EPYC).", "HSE06 levels in VASP, 4 runs (98 to 102 atoms): 179 to 288 s each on 16 vCPUs (AMD EPYC).", "r²SCAN optical spectrum in VASP, 4 runs (98 to 102 atoms): 581 to 848 s each on 16 vCPUs (AMD EPYC).", "r²SCAN response to a field in VASP, 2 runs (102 atoms): 14,878 to 15,424 s each on 16 vCPUs (AMD EPYC)."]}